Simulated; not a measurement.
{"formula": "Zn2Sn2SbP3", "space_group": "C2", "property": "infrared spectrum", "method": {"name": "r²SCAN+rVV10, from the harmonic vibrations at Γ and the Born charges, with the response to a field in r²SCAN", "program": "dft", "known_error": "In our tests of r²SCAN on 200 measured infrared and Raman lines of 41 crystals, half of the frequencies were within 1.6% and nine in ten within 7%, soft ones worst, but no intensity was compared with a measurement."}, "notes": ["By symmetry, the optical modes are 10A + 11B, seen in both Raman and infrared spectra.", "Only a few kinds of bond are examined in naming a mode's motion, so it may also stretch others.", "The lines are at their harmonic, transverse frequencies. Stability away from Γ wasn't calculated. Intensities are areas, averaged over directions and for a mole of the formula as it's written. A relative one has the largest as 100. Brackets give the direction of the field that is absorbed. Only the main shares of the kinetic energy are given.", "The values leave out spin–orbit coupling.", "The remaining notes are on the crystal's structure and ground state.", "Without spin–orbit coupling, a narrow gap in r²SCAN+rVV10 of a compound of Sb, Te, Hg or Tl can be too wide as well as too narrow."], "values": {"infrared_active_lines": 21, "strongest_line_cm-1": 314, "its_intensity_km_per_mol": 550, "total_intensity_km_per_mol": 2116, "highest_polar_longitudinal_frequency_cm-1": 347, "lines": [{"frequency_cm-1": 69, "symmetry": "B (⊥ b)", "relative_intensity": 0, "raman_active": true, "kinetic_energy": "Sn 40%, Zn 29%, Sb 22%"}, {"frequency_cm-1": 71, "symmetry": "A (∥ b)", "relative_intensity": 0, "raman_active": true, "kinetic_energy": "Sn 39%, Zn 30%, Sb 20%"}, {"frequency_cm-1": 92, "symmetry": "B (⊥ b)", "relative_intensity": 0, "raman_active": true, "kinetic_energy": "Sn 51%, Zn 25%"}, {"frequency_cm-1": 96, "symmetry": "A (∥ b)", "relative_intensity": 0, "raman_active": true, "kinetic_energy": "Sn 46%, Zn 38%"}, {"frequency_cm-1": 97, "symmetry": "B (⊥ b)", "relative_intensity": 0, "raman_active": true, "kinetic_energy": "Zn 53%, Sb 21%"}, {"frequency_cm-1": 107, "symmetry": "A (∥ b)", "relative_intensity": 0, "raman_active": true, "kinetic_energy": "Zn 43%, Sn 42%"}, {"frequency_cm-1": 165, "symmetry": "B (⊥ b)", "relative_intensity": 0, "raman_active": true, "kinetic_energy": "Zn 65%, Sn 34%"}, {"frequency_cm-1": 170, "symmetry": "A (∥ b)", "relative_intensity": 2, "raman_active": true, "kinetic_energy": "Zn 74%, Sn 25%"}, {"frequency_cm-1": 194, "symmetry": "A (∥ b)", "relative_intensity": 2, "raman_active": true, "kinetic_energy": "Sn 51%, Sb 27%, Zn 19%"}, {"frequency_cm-1": 194, "symmetry": "B (⊥ b)", "relative_intensity": 6, "raman_active": true, "kinetic_energy": "Sb 53%, Sn 30%"}, {"frequency_cm-1": 196, "symmetry": "A (∥ b)", "relative_intensity": 2, "raman_active": true, "kinetic_energy": "Zn 45%, Sb 26%, Sn 26%"}, {"frequency_cm-1": 197, "symmetry": "B (⊥ b)", "relative_intensity": 11, "raman_active": true, "kinetic_energy": "Sb 47%, Zn 38%"}, {"frequency_cm-1": 298, "symmetry": "B (⊥ b)", "relative_intensity": 23, "raman_active": true, "kinetic_energy": "P 93%", "motion": "stretches Zn–P"}, {"frequency_cm-1": 301, "symmetry": "A (∥ b)", "relative_intensity": 23, "raman_active": true, "kinetic_energy": "P 92%", "motion": "stretches Sn–P and Zn–P"}, {"frequency_cm-1": 305, "symmetry": "A (∥ b)", "relative_intensity": 63, "raman_active": true, "kinetic_energy": "P 79%, Zn 20%", "motion": "stretches Zn–P"}, {"frequency_cm-1": 311, "symmetry": "B (⊥ b)", "relative_intensity": 63, "raman_active": true, "kinetic_energy": "P 80%", "motion": "stretches Sn–P and Zn–P"}, {"frequency_cm-1": 314, "symmetry": "B (⊥ b)", "relative_intensity": 100, "raman_active": true, "kinetic_energy": "P 81%", "motion": "stretches Zn–P and Sn–P"}, {"frequency_cm-1": 315, "symmetry": "A (∥ b)", "relative_intensity": 21, "raman_active": true, "kinetic_energy": "P 86%", "motion": "stretches Sn–P"}, {"frequency_cm-1": 332, "symmetry": "B (⊥ b)", "relative_intensity": 23, "raman_active": true, "kinetic_energy": "P 90%", "motion": "stretches Zn–P and Sn–P"}, {"frequency_cm-1": 337, "symmetry": "A (∥ b)", "relative_intensity": 18, "raman_active": true, "kinetic_energy": "P 86%", "motion": "stretches Sn–P and Zn–P"}, {"frequency_cm-1": 339, "symmetry": "B (⊥ b)", "relative_intensity": 25, "raman_active": true, "kinetic_energy": "P 87%", "motion": "stretches Sn–P"}]}, "structure": {"cell": {"a": 12.957, "b": 5.784, "c": 5.799, "beta": 116.56}, "sites": [["Zn", "4c", 0.1353, 0, 0.8619], ["Sn", "4c", 0.1284, 0.5349, 0.3912], ["Sb", "2a", 0, 0.2332, 0], ["P", "2b", 0, 0.7947, 0.5], ["P", "4c", 0.25, 0.2703, 0.7678]], "relaxed_in": "r²SCAN+rVV10", "starting_structure": "a calculated one from the Open Quantum Materials Database"}, "ground_state": {"method": "r²SCAN+rVV10", "program": "dft", "energy_above_hull_meV_per_atom": 32, "magnetic_order": "none"}, "notes_on_the_results": {"notes": ["The Born charges, as means over directions and each element's atoms, are 1.72 for Zn, 2.40 for Sn, −1.36 for Sb and −2.29 for P. A line's dipole needn't follow from the mean Born charges, since their principal values run from −1.79 to −1.14 for Sb and from −2.89 to −1.90 for P."]}, "run_times": {"this_property": ["r²SCAN+rVV10 finite-difference Γ-point phonons with their ground state (8 atoms, 200 k-points): 2.0 min on 16 vCPUs (AMD EPYC).", "r²SCAN DFPT permittivity and Born charges with their ground state (8 atoms, 200 k-points, further k-points of its own for the field's response): 2.5 min on 16 vCPUs (AMD EPYC).", "Together these used 71 vCPU-minutes."]}}